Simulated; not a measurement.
{"formula": "InSeF", "space_group": "C2/m", "property": "Seebeck coefficient against doping and temperature", "of": {"carriers": "holes"}, "method": {"name": "Boltzmann equation at a constant relaxation time, on r²SCAN's bands with spin–orbit coupling and without rVV10", "program": "The DFT code and BoltzTraP2 26.3.1", "known_error": "In our only tests with gaps over 1 eV in r²SCAN, on three oxides and TiCoSb, whose gaps reach 2.2 eV, it fell short of all 14 measured coefficients, typically by a third."}, "notes": ["BoltzTraP2 interpolated the bands from 673 k-points that symmetry leaves distinct, and misses further points near the edges by about 1 meV.", "Each mass is that of one parabolic band with as many holes and the same conductivity or Seebeck coefficient.", "While one sign of carrier conducts, the coefficient depends on how the relaxation time changes with energy, and not on its length. The second set of values has scattering in proportion to the density of states, which in doped crystals missed measurements by more, nearly always falling short, and sometimes had the wrong sign.", "The highest power factor is sought among the dopings of 10¹⁷ to 10²¹ per cm³ that give the coefficient the carriers' own sign, and leave the Fermi level within 0.5 eV of the gap.", "Doping only moves the Fermi level in the static crystal's bands, which is crude at 10²¹ per cm³. Phonon drag and polarons are left out, and whether the crystal can be so doped or so heated isn't calculated.", "The remaining notes are on the crystal's structure and ground state.", "The gap in r²SCAN+rVV10 is typically 20 to 30% too narrow, by our tests."], "caution": "Some of these results are doubtful; see the notes after them.", "structure": {"cell": {"a": 12.078, "b": 3.847, "c": 5.948, "beta": 113.59}, "sites": [["In", "4i", 0.227, 0, 0.2445], ["Se", "4i", 0.4064, 0, 0.6829], ["F", "4i", 0.1838, 0, 0.8629]], "relaxed_in": "r²SCAN+rVV10", "starting_structure": "a calculated one from the Alexandria database"}, "values": {"net_doping_per_cm3": [1e+18, 1e+19, 1e+20, 1e+21], "seebeck_coefficient_microvolt_per_K": {"300 K": [572, 375, 190, 52], "600 K": [661, 463, 268, 87], "900 K": [701, 503, 306, 114]}, "seebeck_coefficient_with_scattering_by_density_of_states_microvolt_per_K": {"300 K": [511, 315, 136, 43], "600 K": [609, 412, 221, 70], "900 K": [650, 463, 268, 89]}, "seebeck_coefficient_by_axis_microvolt_per_K": {"best conducting": {"300 K": [574, 377, 192, 55], "600 K": [665, 467, 272, 90], "900 K": [703, 505, 308, 114]}, "second": {"300 K": [555, 358, 171, 21], "600 K": [629, 431, 235, 51], "900 K": [672, 476, 280, 106]}, "third": {"300 K": [556, 359, 169, 45], "600 K": [642, 444, 250, 97], "900 K": [703, 517, 324, 175]}}, "conductivity_over_relaxation_time_1e18_per_ohm_m_s": {"300 K": [0.038, 0.38, 3.7, 32], "600 K": [0.035, 0.35, 3.5, 30], "900 K": [0.032, 0.31, 3.1, 27]}, "conductivity_over_relaxation_time_by_axis_1e18_per_ohm_m_s": {"best conducting": {"300 K": [0.099, 0.99, 9.8, 89], "600 K": [0.093, 0.93, 9.2, 83], "900 K": [0.085, 0.85, 8.4, 74]}, "second": {"300 K": [0.013, 0.13, 1.2, 6.9], "600 K": [0.01, 0.1, 0.95, 5.8], "900 K": [0.0078, 0.077, 0.74, 5.2]}, "third": {"300 K": [0.0025, 0.025, 0.24, 1.4], "600 K": [0.002, 0.019, 0.19, 1.4], "900 K": [0.0017, 0.017, 0.17, 1.5]}}, "undoped_seebeck_coefficient_microvolt_per_K": {"900 K": -384}, "undoped_seebeck_coefficient_with_scattering_by_density_of_states_microvolt_per_K": {"900 K": -774}, "undoped_seebeck_coefficient_by_axis_microvolt_per_K": {"best conducting": {"900 K": 124}, "second": {"900 K": -824}, "third": {"900 K": -726}}, "undoped_conductivity_over_relaxation_time_1e18_per_ohm_m_s": {"900 K": 0.0013}, "undoped_conductivity_over_relaxation_time_by_axis_1e18_per_ohm_m_s": {"best conducting": {"900 K": 0.0017}, "second": {"900 K": 0.0012}, "third": {"900 K": 0.001}}, "undoped_carriers_of_each_sign_per_cm3": {"900 K": 9900000000000000.0}, "fermi_level_below_the_valence_band_top_eV": {"300 K": [-0.11, -0.04, 0.03, 0.18], "600 K": [-0.27, -0.15, -0.02, 0.17], "900 K": [-0.46, -0.28, -0.09, 0.15]}, "conductivity_mass_in_electron_masses": {"300 K": [0.74, 0.74, 0.75, 0.87], "600 K": [0.8, 0.81, 0.82, 0.94], "900 K": [0.89, 0.9, 0.91, 1.0]}, "seebeck_mass_in_electron_masses": {"300 K": [1.8, 1.8, 1.9, 1.8], "600 K": [1.8, 1.8, 1.8, 1.5], "900 K": [1.7, 1.7, 1.7, 1.4]}, "highest_power_factor_over_relaxation_time_1e10_W_per_m_K2_s": {"300 K": 15, "600 K": 33, "900 K": 43}, "doping_at_that_power_factor_per_cm3": {"300 K": 3e+20, "600 K": 4e+20, "900 K": 5e+20}, "seebeck_coefficient_at_that_power_factor_microvolt_per_K": {"300 K": 124, "600 K": 163, "900 K": 177}, "gap_of_these_bands_eV": 1.4}, "ground_state": {"method": "r²SCAN+rVV10", "program": "dft", "energy_above_hull_meV_per_atom": 38, "magnetic_order": "none"}, "notes_on_the_results": {"notes": ["The bands have a gap of 1.40 eV, against a gap of 1.40 eV without spin–orbit coupling.", "Within 0.3 eV of their top, the valence bands have maxima at the zone-boundary point k = (1, 0, 0) (one valley). Here k is in the reciprocal axes of the conventional cell. Valleys with a barrier of under 15 meV between them count as one.", "At 900 K and light doping, the undoped crystal's own electrons and holes shrink the second set's values, which then hang on the gap.", "The undoped values hang on the gap, and the coefficient above all on the assumption that electrons and holes have the same relaxation time. At 900 K they hold only for a perfect crystal, since a real one's defects can outnumber so few carriers. At 300 and 600 K the gap is too wide for the sums to give them.", "The values without an axis are for grains of all orientations side by side. In so low a symmetry the axes are the conductivity's principal ones, which are found anew at each doping and temperature. It can conduct under 5% as well along the third as it does at best, so the coefficient there is of little use, and a few carriers of the other sign can set it.", "The remaining notes are on the crystal's structure and ground state.", "The crystal's relaxation began in space group P-1 with 6 atoms in the primitive cell, and ended within 0.03 Å of the higher symmetry of space group C2/m."]}, "run_times": {"this_property": ["r²SCAN single point (6 atoms, 80 k-points): 7 s on 4 vCPUs (AMD EPYC).", "r²SCAN single point (6 atoms, 360 k-points): 3 s on one H100 GPU.", "r²SCAN single point with band energies (6 atoms, 80 k-points, bands at 250 k-points): 10 s on 16 vCPUs (AMD EPYC).", "r²SCAN single point with band energies, 3 runs (6 atoms, 80 k-points): from 7 s (bands at 15 k-points) to 11 s (bands at 29 k-points) on 4 vCPUs (Intel Xeon), summing to 26 s.", "r²SCAN+SOC single point with band energies, 3 runs (6 atoms, 80 k-points): from 18 s (bands at 182 k-points) to 21 s (bands at 265 k-points) on 16 vCPUs (AMD EPYC), summing to 59 s.", "BoltzTraP2, band interpolation and Boltzmann transport (6 atoms, 4 bands, 673 irreducible k-points): 12 s on 4 vCPUs (Intel Xeon).", "BoltzTraP2, band interpolation and search for valleys (6 atoms, 4 bands, 673 irreducible k-points): 9 s on 4 vCPUs (Intel Xeon).", "Together these used 22 vCPU-minutes and 3 s of an H100."]}}